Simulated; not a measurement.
{"property": "formation energy and charge levels of a defect in a 2D semiconductor or insulator", "host": "monolayer SnS (puckered)", "formula": "SnS", "defect": "N on a site of S", "symbol": "N_S", "series": ["Atoms on a site of S, in monolayer SnS, with what is put in changing", "Monolayers with N on the site of an anion, with the host changing"], "method": "Plane-wave PAW DFT in our DFT code, on a free-standing monolayer that repeats only in its plane, with no symmetry and no vibrations. r²SCAN+rVV10 made 82 rough relaxations in a cell of 48 sites at one k-point, from different sites, remade bonds, random moves and net spins, and from the lowest neutral shapes among 120 relaxations in the learned potential PET-MAD and in another. r²SCAN+rVV10 relaxed the lowest few at each charge in the main cell of 100 sites at Γ, and HSE06, which has no dispersion here, relaxed the lowest few of those, and each charge's shape at the next. r²SCAN+rVV10 also tried HSE06's lowest. rev-vdW-DF2 relaxed only r²SCAN+rVV10's lowest, or failing that HSE06's. Each of these three functionals has its own lattice, which is held. Forces were brought under 0.025 eV/Å. The charges from −2 to +2 were tried. The screened hybrid is a single point on HSE06's structure. It is r²SCAN with a share of exact exchange that follows the sheet's calculated screening, from 10% at short range to 100% at long range. Spin–orbit coupling is only in the values that name it, which are single points with any moment along the normal. Each listed charge's lowest state in the main cell was tested by our DFT code's search for lower electronic states. A charged cell is corrected to a lone defect by our own form of the dielectric-slab correction (after Komsa and others, Phys. Rev. X 4, 031044), with r²SCAN+rVV10's static polarisabilities and the far atoms' potentials. VASP 6.6.1 repeated r²SCAN+rVV10's structures as single points.", "lab_check_and_known_error": "This kind missed its lab check for levels, sites and ionisation energies, and passed it for the type of doping. The levels were measured by tunnelling in Mo and W dichalcogenides on substrates, while these sheets are free, and are themselves uncertain by 0.1 to 0.35 eV. With spin–orbit shifts added, HSE06's one-electron levels missed 21 measured depths by 0.30 eV on average (14% of the gap, against a mark of 10%), mostly by being shallower, and ordered 87% of clearly different pairs rightly. Its charge transition levels missed 12 by 0.29 eV (15%), the screened hybrid's by 0.27 (14%), and both ordered only 55% rightly. HSE06 had the measured type of doping in 24 of 26 cases, and the site, shape or spin in 10 of 14, some of them measured on thicker crystals, and two hosts' ionisation energies missed by 3% on average. Before doubtful measurements were set aside those were 25 of 29, 10 of 15 and, for three hosts, 6%. No formation energy was checked against a measurement. In r²SCAN+rVV10, and mostly in Mo and W dichalcogenides, a cell about twice as large moved formation energies and levels by 0.02 eV on average (under 1% of the mean energy or gap), though a shallow carrier's can move by 0.2. In that functional VASP repeated 49 formation energies to 0.02 eV on average (0.7% of their mean size), and 99 levels to under 0.01 eV (0.3% of the gap). In 59 cases from across this kind, a search with three times the starts found an HSE06 state that was over 0.1 eV lower (4% of a typical gap) at 10 of 195 charges, by up to 0.85 eV, though at none in a Mo or W dichalcogenide.", "definitions": "A defect counts as named while its guests stay near their sites and no other atom leaves its own by most of a bond. Other defects of the same atoms, such as swaps, weren't searched in full. Charge transition levels are thermodynamic, between the lowest shapes and spins found at each charge, and include the weakly screened energy of charging a sheet in vacuum. Of the band gaps, only the screened hybrid's and G₀W₀'s have that energy too, so a level just beyond another method's edge (a negative depth) can be inside a free sheet's gap. The screened hybrid's depths can be a few tenths of an eV too large, as its gap is mostly wider than G₀W₀'s and lacks spin–orbit coupling. A substrate or a dielectric would narrow the gap, and make donors and acceptors shallower. A carrier spreads over the cell if its mean weight on the outer half of the atoms is over 60% of that on all. A charge that is only such a carrier isn't counted, and a method that doesn't hold a charge has no value for its levels. A defect that is positive at mid-gap acts as a donor, and one that is negative as an acceptor, while a neutral one may still be a deep trap. There two charges are given where a level lies within 0.1 eV, and a neutral defect's spread carrier counts as given up. The screening length is 2π times the in-plane polarisability. One-electron levels are Kohn–Sham eigenvalues above that method's valence band, aligned by the far atoms with no charge correction. They're among the ten bands on either side of the last filled one, less those that spread over the cell. Without spin or spin–orbit coupling each holds two electrons. HSE06's solid reservoirs have r²SCAN+rVV10's cells, which are scaled to its own minimum unless they hold layers, chains or molecules. In a limit that is rich in one of the host's elements, the monolayer sets the other's, and no further compound is considered. A method in which the monolayer is unstable against its elements has no such limits. Heights count from the bent sheet, and nearest atoms are in Å from the defect's middle, with z along the normal. Moments are Hirshfeld's. A small v is a vacancy.", "notes": ["In HSE06 the level to the charge +2 lies well inside the valence band, and isn't listed.", "At the charge -2, r²SCAN+rVV10 didn't hold a further electron at the defect."], "host_values": {"lattice_constants_Å": {"HSE06": [3.965, 4.439], "r²SCAN+rVV10": [3.959, 4.353], "rev-vdW-DF2": [4.053, 4.243]}, "bonds_in_HSE06_Å": {"Sn–S": [2.57, 2.66]}, "band_gap_eV": {"HSE06": 2.23, "screened hybrid": 3.08, "r²SCAN+rVV10": 1.87, "rev-vdW-DF2": 1.51, "r²SCAN+rVV10 with spin–orbit coupling": 1.79, "G₀W₀ from r²SCAN, on HSE06's structure": 3.07}, "valence_band_from_the_vacuum_eV": {"HSE06": -5.21, "screened hybrid": -5.67, "r²SCAN+rVV10": -4.95, "rev-vdW-DF2": -4.79, "r²SCAN+rVV10 with spin–orbit coupling": -4.96}, "static_screening_length_in_r²SCAN+rVV10_Å": 79.6, "carriers_trapped_by_the_perfect_sheet": {"about": "In the same cells and methods, the sheet with no defect was searched for a pair of holes or of electrons that traps itself, from joined atoms and broken bonds, and in HSE06 for a single carrier, from a few distortions. A positive depth means that they are lower trapped than in the band, and a negative one that the state is metastable. No barrier to trapping was calculated, and none of this was checked against a measurement.", "states": [{"carriers": "an electron", "structure_in_HSE06": "Of the host's atoms, these have drawn together: S–Sn from 3.37 to 2.67 Å. Of the host's atoms, these have drawn apart: S–Sn from 2.66 to 3.12 Å, S–Sn from 2.66 to 3.15 Å and S–Sn from 2.66 to 3.26 Å. The sheet bends by 0.3 Å across the cell. The largest moment is 0.31 μB, on Sn.", "transition": "(0/-1)", "below_the_conduction_band_eV": {"HSE06": -0.44, "screened hybrid": -0.01}}, {"carriers": "two electrons", "structure_in_HSE06": "Of the host's atoms, these have drawn together: S–Sn from 3.37 to 2.61 Å, S–Sn from 3.37 to 2.69 Å, S–Sn from 3.37 to 2.75 Å and Sn–Sn from 4.16 to 3.01 Å. Of the host's atoms, these have drawn apart: S–Sn from 2.66 to 3.18 Å, S–Sn from 2.66 to 3.24 Å and S–Sn from 2.66 to 3.52 Å. The sheet bends by 0.4 Å across the cell.", "transition": "(0/-2)", "below_the_conduction_band_eV": {"HSE06": -0.16, "screened hybrid": 0.28, "r²SCAN+rVV10": -0.3}}, {"carriers": "a hole", "structure_in_HSE06": "No bond is made or broken. The sheet bends by 0.2 Å across the cell. The largest moment is 0.32 μB, on Sn.", "transition": "(+1/0)", "above_the_valence_band_eV": {"HSE06": -0.15, "screened hybrid": 0.23}}, {"carriers": "two holes", "structure_in_HSE06": "Of the host's atoms, these have drawn together: S–Sn from 3.37 to 2.60 Å (×2). Of the host's atoms, these have drawn apart: S–Sn from 2.66 to 3.47 Å (×2). The sheet bends by 0.5 Å across the cell.", "transition": "(+2/0)", "above_the_valence_band_eV": {"HSE06": -0.08, "screened hybrid": 0.26, "r²SCAN+rVV10": -0.36}}]}, "formation_energy_eV_per_formula_unit": {"HSE06": -0.82, "r²SCAN+rVV10": -0.77, "rev-vdW-DF2": -0.83}}, "formation_energy_when_neutral_eV": {"from N₂ gas and α-S": {"HSE06": 2.94, "r²SCAN+rVV10": 2.55, "rev-vdW-DF2": 2.6, "r²SCAN+rVV10 in VASP": 2.56}, "on the two limits": "They are lower bounds, since a guest's own compounds with the host's elements may form first, which can raise them by several eV.", "Sn-rich, with N from N₂ gas": {"HSE06": 2.12, "r²SCAN+rVV10": 1.78, "rev-vdW-DF2": 1.76}, "S-rich, with N from N₂ gas": {"HSE06": 2.94, "r²SCAN+rVV10": 2.55, "rev-vdW-DF2": 2.6}}, "charge_with_the_Fermi_level_at_mid_gap": {"HSE06": "-1", "screened hybrid": "-1", "r²SCAN+rVV10": "-1", "rev-vdW-DF2": "-1"}, "charges_stable_within_the_gap": {"HSE06": [1, 0, -1], "screened hybrid": [1, 0, -1]}, "charge_transition_levels": [{"transition": "(+1/0)", "from_the_vacuum_eV": {"HSE06": -4.75, "screened hybrid": -4.95, "r²SCAN+rVV10": -4.9, "rev-vdW-DF2": -4.78, "r²SCAN+rVV10 with spin–orbit coupling": -4.92, "r²SCAN+rVV10 in VASP": -4.89}, "above_the_valence_band_eV": {"HSE06": 0.46, "screened hybrid": 0.72, "r²SCAN+rVV10": 0.05, "rev-vdW-DF2": 0.01, "r²SCAN+rVV10 with spin–orbit coupling": 0.04}, "below_the_conduction_band_eV": {"HSE06": 1.77, "screened hybrid": 2.36, "r²SCAN+rVV10": 1.82, "rev-vdW-DF2": 1.49, "r²SCAN+rVV10 with spin–orbit coupling": 1.74}}, {"transition": "(0/-1)", "from_the_vacuum_eV": {"HSE06": -4.45, "screened hybrid": -4.5, "r²SCAN+rVV10": -4.41, "rev-vdW-DF2": -4.4, "r²SCAN+rVV10 with spin–orbit coupling": -4.43, "r²SCAN+rVV10 in VASP": -4.4}, "above_the_valence_band_eV": {"HSE06": 0.76, "screened hybrid": 1.18, "r²SCAN+rVV10": 0.54, "rev-vdW-DF2": 0.39, "r²SCAN+rVV10 with spin–orbit coupling": 0.54}, "below_the_conduction_band_eV": {"HSE06": 1.47, "screened hybrid": 1.91, "r²SCAN+rVV10": 1.33, "rev-vdW-DF2": 1.11, "r²SCAN+rVV10 with spin–orbit coupling": 1.25}}], "agreement_of_the_methods": "HSE06, r²SCAN+rVV10 and rev-vdW-DF2 agree on the sign of the formation energy from the elements, and span 0.39 eV, or 13% of the largest. HSE06, screened hybrid, r²SCAN+rVV10 and rev-vdW-DF2 agree on its charge at mid-gap. From the vacuum, the 4 functionals' (+1/0) levels span 0.20 eV, or 9% of HSE06's gap. From the vacuum, the 4 functionals' (0/-1) levels span 0.10 eV, or 4% of HSE06's gap.", "states": [{"charge": 1, "method": "HSE06", "net_spin_μB": 0, "structure": "One N lies 0.09 Å outwards and 0.42 Å sideways from a site of S, with 3 Sn at 2.01, 2.14 and 2.16 Å. Around a taken site of S, Sn–Sn has closed from 4.16 to 3.26 Å and Sn–Sn has closed from 4.16 to 3.53 Å. Of the host's atoms, these have drawn together: S–Sn from 3.37 to 2.48 Å and S–Sn from 3.37 to 2.79 Å. Of the host's atoms, these have drawn apart: S–Sn from 2.66 to 3.77 Å. The sheet bends by 0.2 Å across the cell.", "Bader_charges_e": ["N -1.56"], "one_electron_levels_in_the_gap_eV": {"HSE06": ["1.89: empty, 52% on Sn, 44% on S"], "r²SCAN+rVV10 with spin–orbit coupling": ["1.06 (×2): empty"]}, "charge_correction_eV": 0.49, "nearest_atoms": ["N 0.00 0.00 1.33", "Sn -0.19 -0.72 -0.53", "Sn 1.75 1.18 1.72", "Sn -1.73 1.27 1.53", "S -1.54 1.23 -1.25", "Sn 1.87 -3.04 1.46", "S 1.66 -2.21 -1.10", "S -1.95 -2.42 -0.89", "Sn -2.05 -3.18 1.62", "S 2.02 1.75 -0.88", "S 3.89 -0.46 1.16", "S -3.99 -0.37 1.16", "S -0.08 3.95 1.06"], "next_states_found": [{"higher_by_eV": {"HSE06": 0.25}, "net_spin_μB": 0, "structure": "One Sn lies 1.39 Å from the sheet's middle plane, bridging two atoms, with 1 N at 2.23 Å and 2 S at 2.56 and 2.79 Å. One Sn lies 1.03 Å inwards and 0.49 Å sideways from a site of Sn, with 1 N at 2.08 Å and 3 S at 2.37, 2.42 and 2.44 Å. One N lies 0.59 Å inwards and 0.46 Å sideways from a site of S, with 4 Sn at 2.08, 2.24 (×2) and 2.28 Å. A site of Sn is empty, and around it S–S is 4.00, 4.23 and 4.31 Å, against 3.66 and 3.96 Å in the perfect sheet. Of the host's atoms, these have drawn together: S–Sn from 3.37 to 2.76 Å. Of the host's atoms, these have drawn apart: S–Sn from 2.66 to 3.30 Å and S–Sn from 2.66 to 3.68 Å. The sheet bends by 0.4 Å across the cell."}, {"higher_by_eV": {"HSE06": 0.4}, "net_spin_μB": 0, "structure": "One Sn lies 0.04 Å beyond the sheet's outer plane of atoms, with 1 N at 2.20 Å and 2 S at 2.58 and 2.71 Å. One N lies 0.42 Å inwards and 0.70 Å sideways from a site of S, with 4 Sn at 2.14, 2.20, 2.25 and 2.27 Å. Around a taken site of S, Sn–Sn has closed from 4.16 to 3.58 Å. A site of Sn is empty, and around it S–S is 4.08, 4.22 and 4.33 Å, against 3.66 and 3.96 Å in the perfect sheet. Those two sites are 3.38 Å apart. Of the host's atoms, these have drawn together: S–Sn from 3.37 to 2.51 Å, S–Sn from 3.37 to 2.78 Å and S–Sn from 3.37 to 2.80 Å. Of the host's atoms, these have drawn apart: S–Sn from 2.66 to 3.20 Å, S–Sn from 2.66 to 3.40 Å and S–Sn from 2.66 to 3.45 Å. The sheet bends by 0.6 Å across the cell."}]}, {"charge": 0, "method": "HSE06", "net_spin_μB": 1, "structure": "One N lies 0.23 Å inwards and 0.36 Å sideways from a site of S, with 3 Sn at 2.04 and 2.15 (×2) Å. Around a taken site of S, Sn–Sn has closed from 3.96 to 3.41 Å and Sn–Sn has closed from 4.16 to 3.56 Å (×2).", "largest_moments_μB": ["Sn 0.39", "N 0.18", "S 0.09", "S 0.09", "S 0.06", "S 0.06"], "Bader_charges_e": ["N -1.52"], "one_electron_levels_in_the_gap_eV": {"HSE06": ["1.08: down, empty, 48% on Sn, 36% on S, 16% on N"], "r²SCAN+rVV10 with spin–orbit coupling": ["0.59: empty"]}, "nearest_atoms": ["N 0.00 0.00 0.86", "Sn 0.00 -0.72 -1.04", "Sn 1.70 1.17 1.44", "Sn -1.70 1.17 1.44", "S 1.98 1.81 -1.08", "S -1.98 1.82 -1.08", "Sn 1.95 -3.02 1.44", "Sn -1.95 -3.02 1.44", "S 1.90 -2.45 -1.09", "S -1.90 -2.45 -1.09", "S 3.93 -0.42 1.04", "S -3.93 -0.42 1.04"]}, {"charge": -1, "method": "HSE06", "net_spin_μB": 0, "structure": "One N lies 0.39 Å inwards and 0.21 Å sideways from a site of S, with 3 Sn at 2.10 and 2.12 (×2) Å. Around a taken site of S, Sn–Sn has closed from 3.96 to 3.27 Å and Sn–Sn has closed from 4.16 to 3.60 Å (×2).", "Bader_charges_e": ["N -1.60"], "one_electron_levels_in_the_gap_eV": {"HSE06": ["0.17: filled, 43% on S, 43% on Sn, 15% on N"], "r²SCAN+rVV10 with spin–orbit coupling": ["0.17 (×2): filled"]}, "charge_correction_eV": 0.54, "nearest_atoms": ["N 0.00 0.00 0.57", "Sn 0.00 -0.56 -1.45", "Sn 1.64 1.16 1.26", "Sn -1.64 1.16 1.26", "Sn 1.95 -2.86 1.35", "Sn -1.95 -2.86 1.35", "S 2.01 2.01 -1.22", "S -2.01 2.01 -1.22", "S -1.96 -2.48 -1.17", "S 1.96 -2.48 -1.17", "S 3.94 -0.34 0.89", "S -3.94 -0.34 0.89"], "next_states_found": [{"higher_by_eV": {"HSE06": 0.07}, "net_spin_μB": 0, "structure": "One N lies 0.41 Å inwards and 0.26 Å sideways from a site of S, with 4 Sn at 2.15, 2.23, 2.28 and 2.30 Å. Around a taken site of S, Sn–Sn has closed from 3.96 to 3.29 Å and Sn–Sn has closed from 4.16 to 3.63 Å. Of the host's atoms, these have drawn apart: S–Sn from 2.66 to 3.81 Å."}]}], "lowest_neutral_shapes_of_the_search": [{"method": "r²SCAN+rVV10, roughly, in the small cell", "above_the_lowest_eV": 0.0, "net_spin_μB": 1, "structure": "One N lies 0.21 Å inwards and 0.32 Å sideways from a site of S, with 3 Sn at 2.05 and 2.16 (×2) Å. Around a taken site of S, Sn–Sn has closed from 3.96 to 3.40 Å, Sn–Sn has closed from 4.17 to 3.56 Å and Sn–Sn has closed from 4.17 to 3.57 Å."}, {"method": "r²SCAN+rVV10, roughly, in the small cell", "above_the_lowest_eV": 0.28, "net_spin_μB": 1, "structure": "One Sn lies 0.05 Å beyond the sheet's outer plane of atoms, with 1 N at 2.21 Å and 2 S at 2.57 and 2.80 Å. One N lies 0.38 Å inwards and 0.47 Å sideways from a site of S, with 4 Sn at 2.21 (×3) and 2.24 Å. Around a taken site of S, Sn–Sn has closed from 3.96 to 3.44 Å. A site of Sn is empty, and around it S–S is 3.83, 3.95 and 4.31 Å, against 3.62 and 3.96 Å in the perfect sheet. Those two sites are 3.31 Å apart. Of the host's atoms, these have drawn together: S–Sn from 3.31 to 2.74 Å, S–Sn from 3.31 to 2.75 Å and S–Sn from 3.31 to 2.78 Å. Of the host's atoms, these have drawn apart: S–Sn from 2.67 to 3.13 Å. The sheet bends by 0.3 Å across the cell."}, {"method": "r²SCAN+rVV10, roughly, in the small cell", "above_the_lowest_eV": 0.3, "net_spin_μB": 1, "structure": "One Sn lies 1.12 Å sideways from a site of Sn, with 1 N at 2.31 Å and 2 S at 2.56 and 2.90 Å. From it, that site's other neighbours are 1 S at 4.05 Å. One N lies 0.37 Å inwards and 0.28 Å sideways from a site of S, with 4 Sn at 2.18, 2.20, 2.27 and 2.31 Å. Around a taken site of S, Sn–Sn has closed from 3.96 to 3.38 Å and Sn–Sn has closed from 4.17 to 3.60 Å. Those two sites are 3.30 Å apart. Of the host's atoms, these have drawn together: S–Sn from 3.31 to 2.74 Å and S–Sn from 3.31 to 2.79 Å. Of the host's atoms, these have drawn apart: S–Sn from 2.67 to 3.28 Å. The sheet bends by 0.2 Å across the cell."}, {"method": "r²SCAN+rVV10, roughly, in the small cell", "above_the_lowest_eV": 0.32, "net_spin_μB": 1, "structure": "One N lies 0.35 Å inwards and 0.90 Å sideways from a site of S, with 4 Sn at 2.19 (×2) and 2.25 (×2) Å. From it, that site's other neighbours are 1 Sn at 4.03 Å. Around a taken site of S, Sn–Sn has closed from 4.17 to 3.60 Å. Of the host's atoms, these have drawn together: S–Sn from 3.31 to 2.74 Å. Of the host's atoms, these have drawn apart: S–Sn from 2.67 to 3.68 Å. The sheet bends by 0.3 Å across the cell."}], "run_times": ["r²SCAN+rVV10 single point in our DFT code (48 atoms): 20 s on 4 vCPUs (AMD EPYC).", "r²SCAN+rVV10 rough relaxations of the search, up to eight in turn, in our DFT code, 16 runs (48 atoms): 63 to 3,301 s each on 4 vCPUs (AMD EPYC, Intel Xeon).", "relaxations with a learned potential, and not DFT (48 atoms): 9 s on one shared H100.", "relaxations with the learned potential PET-MAD, and not DFT (48 atoms): 105 s on 16 vCPUs (AMD EPYC).", "r²SCAN+rVV10 single point in our DFT code, 5 runs (100 atoms): 44 to 134 s each on 16 vCPUs (AMD EPYC, Intel Xeon).", "r²SCAN+rVV10 relaxation in our DFT code, 12 runs (100 atoms): 73 to 733 s each on 16 vCPUs (AMD EPYC, Intel Xeon).", "HSE06 single point in our DFT code (100 atoms): 16 s on one H200.", "HSE06 relaxation in our DFT code, 8 runs (100 atoms): 257 to 2,036 s each on 16 vCPUs (AMD EPYC, Intel Xeon).", "HSE06 relaxation in our DFT code, 5 runs (100 atoms): 16 to 25 s each on one H200.", "HSE06 search for a lower electronic state in our DFT code, 2 runs (100 atoms): 862 to 1,477 s each on 32 vCPUs (AMD EPYC, AMD EPYC 9755).", "screened hybrid single point in our DFT code (100 atoms): 37 s on one H200.", "screened hybrid single point with a search for a lower electronic state in our DFT code (100 atoms): 4,287 s on 32 vCPUs (AMD EPYC 9755).", "rev-vdW-DF2 single point in our DFT code (100 atoms): 46 s on 16 vCPUs (AMD EPYC).", "rev-vdW-DF2 relaxation with a search for a lower electronic state in our DFT code, 4 runs (100 atoms): 132 to 252 s each on 16 vCPUs (AMD EPYC, Intel Xeon).", "HSE06 search for a lower electronic state in our DFT code, 2 runs (100 atoms): 38 to 39 s each on one H200.", "r²SCAN+rVV10 search for a lower electronic state in our DFT code, 4 runs (100 atoms): 120 to 363 s each on 16 vCPUs (AMD EPYC, Intel Xeon).", "screened hybrid single point with a search for a lower electronic state in our DFT code, 3 runs (100 atoms): 46 to 106 s each on one H200.", "r²SCAN+rVV10 spin–orbit single point in our DFT code (100 atoms): 11 s on one H200.", "r²SCAN+rVV10 spin–orbit single point with a search for a lower electronic state in our DFT code, 3 runs (100 atoms): 12 to 29 s each on one H200.", "HSE06 search for a lower electronic state in our DFT code (100 atoms): 36 s on one H100."]}